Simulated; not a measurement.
{"series": "Loss of CH2tBu from Si(CH2tBu)Z3 as a radical, in the gas", "what_changes": "the ligand Z, which stays", "about": "These values are gathered from the members' own records, and the series may have further members that aren't given here. A pair of members is compared in the methods that have both. The methods disagree on it if two put it in opposite orders, each by more than any stated margin, and it's otherwise too close to tell if one is within that margin. Signs are counted likewise. A percentage is null where the mean size is within the margin. Agreement between methods doesn't show that they're right.", "quantities": [{"quantity": "the reaction's enthalpy at 298 K, in kJ/mol", "methods_and_checks": ["Single points, in Gaussian bases, on PBE0-D3(BJ) structures, with shared vibrational and spin–orbit terms. CCSD(T) is in a triple-zeta basis, with MP2's correction to quadruple zeta. A member may never have been made. The check that follows covers only the members that are marked as within it. On 36 measured main-group bond enthalpies (nearly all to H, halogens or alkyls, and none of them to Ga or In), ωB97M-V is off by a mean of 10 kJ/mol (3.1%), and passes the marks that were set beforehand."], "members": [{"member": "SiH3(CH2tBu) (Z = H)", "note": "It's within the check.", "ωB97M-V": 362.2, "PBE0-D3(BJ)": 342.1, "r²SCAN-D4": 323.8, "ωB97M(2)": 362.1, "CCSD(T)": 353.6}, {"member": "SiMe3(CH2tBu) (Z = Me)", "note": "It's within the check.", "ωB97M-V": 377.2, "PBE0-D3(BJ)": 350.5, "r²SCAN-D4": 333.8, "ωB97M(2)": 374.5, "CCSD(T)": 367.7}, {"member": "Si(CH2tBu)F3 (Z = F)", "note": "It's within the check.", "ωB97M-V": 421.0, "PBE0-D3(BJ)": 396.8, "r²SCAN-D4": 380.7, "ωB97M(2)": 416.2, "CCSD(T)": 412.5}, {"member": "Si(CH2tBu)Cl3 (Z = Cl)", "note": "It's within the check.", "ωB97M-V": 384.9, "PBE0-D3(BJ)": 361.1, "r²SCAN-D4": 340.8, "ωB97M(2)": 385.8, "CCSD(T)": 378.3}, {"member": "Si(CH2tBu)(NMe2)3 (Z = NMe2, dimethylamido)", "note": "It's within the check.", "ωB97M-V": 381.2, "PBE0-D3(BJ)": 350.2, "r²SCAN-D4": 329.8, "ωB97M(2)": 375.8, "CCSD(T)": 369.7}, {"member": "Si(CH2tBu)(OMe)3 (Z = OMe, methoxo)", "note": "It's within the check.", "ωB97M-V": 403.8, "PBE0-D3(BJ)": 376.4, "r²SCAN-D4": 358.0, "ωB97M(2)": 399.0, "CCSD(T)": 394.3}], "agreement": {"margin": 4.0, "all methods": {"on_each_member's_sign": {"agree": 6, "disagree": 0}, "on_each_pair's_order": {"agree": 13, "disagree": 0, "too_close_to_tell": 2}}, "PBE0-D3(BJ) against ωB97M-V": {"on_each_member's_sign": {"agree": 6, "disagree": 0}, "on_each_pair's_order": {"agree": 13, "disagree": 0, "too_close_to_tell": 2}, "mean_difference": -25.5, "mean_absolute_difference_as_percent_of_the_mean_size": 6.6, "mean_absolute_difference_in_changes_between_members_as_percent_of_their_mean_size": 18.0}, "r²SCAN-D4 against ωB97M-V": {"on_each_member's_sign": {"agree": 6, "disagree": 0}, "on_each_pair's_order": {"agree": 13, "disagree": 0, "too_close_to_tell": 2}, "mean_difference": -43.9, "mean_absolute_difference_as_percent_of_the_mean_size": 11.3, "mean_absolute_difference_in_changes_between_members_as_percent_of_their_mean_size": 21.8}, "ωB97M(2) against ωB97M-V": {"on_each_member's_sign": {"agree": 6, "disagree": 0}, "on_each_pair's_order": {"agree": 13, "disagree": 0, "too_close_to_tell": 2}, "mean_difference": -2.82, "mean_absolute_difference_as_percent_of_the_mean_size": 0.8, "mean_absolute_difference_in_changes_between_members_as_percent_of_their_mean_size": 12.6}, "CCSD(T) against ωB97M-V": {"on_each_member's_sign": {"agree": 6, "disagree": 0}, "on_each_pair's_order": {"agree": 13, "disagree": 0, "too_close_to_tell": 2}, "mean_difference": -9.03, "mean_absolute_difference_as_percent_of_the_mean_size": 2.3, "mean_absolute_difference_in_changes_between_members_as_percent_of_their_mean_size": 7.5}}}, {"quantity": "the length of the bond that breaks, in Å", "methods_and_checks": ["Relaxed in PBE0-D3(BJ), in the DFT code. On 33 measured gas-phase bond lengths, PBE0-D3(BJ) is off by a mean of 0.009 Å (0.5%), and passes the marks that were set beforehand."], "members": [{"member": "SiH3(CH2tBu) (Z = H)", "PBE0-D3(BJ)": 1.881}, {"member": "SiMe3(CH2tBu) (Z = Me)", "PBE0-D3(BJ)": 1.891}, {"member": "Si(CH2tBu)F3 (Z = F)", "PBE0-D3(BJ)": 1.838}, {"member": "Si(CH2tBu)Cl3 (Z = Cl)", "PBE0-D3(BJ)": 1.855}, {"member": "Si(CH2tBu)(NMe2)3 (Z = NMe2, dimethylamido)", "PBE0-D3(BJ)": 1.887}, {"member": "Si(CH2tBu)(OMe)3 (Z = OMe, methoxo)", "PBE0-D3(BJ)": 1.86}]}]}